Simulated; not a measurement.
{"formula": "TlPbSCl", "space_group": "P3m1", "property": "spin–orbit splittings at the band edges", "method": {"name": "r²SCAN with spin–orbit coupling", "program": "dft", "known_error": "In our tests on 11 semiconductors with no atom heavier than tellurium, r²SCAN's split-off energies were typically 5% under the measured ones (in Carrier and Wei, arXiv:cond-mat/0403409), while its gaps are usually too narrow, and its spin splittings have had only one test against measurement (Sakano et al., arXiv:1205.3005)."}, "notes": ["The bands, and so the gap, were made self-consistent with spin–orbit coupling, with no atom moved.", "Coordinates of k are in the reciprocal axes of the conventional cell.", "The remaining notes are on the crystal's structure and ground state.", "Without spin–orbit coupling, the gap in r²SCAN+rVV10 of a compound of Pb, Bi or Po can be far wider than the real one, as it is in PbTe and Bi₂Te₃.", "With spin–orbit coupling a gap in r²SCAN+rVV10 is usually too narrow, so it needn't be nearer the real one than the gap without."], "values": {"r²SCAN_gap_without_the_coupling_eV": 1.19, "r²SCAN_gap_with_the_coupling_eV": 0.95, "valence_top_at": "near k = (0.01, 0, 0)", "conduction_bottom_at": "H", "valence_spin_splitting_meV": 11, "valence_spin_splitting_coefficient_α_eV_Å": 0.23, "conduction_spin_splitting_meV": 410}, "structure": {"cell": {"a": 4.117, "c": 7.92}, "sites": [["Tl", "1a", 0, 0, 0], ["Pb", "1a", 0, 0, 0.4678], ["S", "1b", "1/3", "2/3", 0.2747], ["Cl", "1c", "2/3", "1/3", 0.7299]], "relaxed_in": "r²SCAN+rVV10", "starting_structure": "a calculated one from the Alexandria database"}, "ground_state": {"method": "r²SCAN+rVV10", "program": "dft", "energy_above_hull_meV_per_atom": 65, "magnetic_order": "none"}, "notes_on_the_results": {"notes": ["Without the coupling, neither edge is a threefold level that lies clear of the other bands, so no split-off energy is given.", "Spins at the valence edge: the band's two branches lie 11 meV apart. The edge lies 0.024 Å⁻¹ from Γ, where time reversal makes them meet, and 3.0 meV higher than the band there. Near Γ they part by 2αk, with a linear coefficient α of 0.23 eV Å across [0 0 1] and next to nothing along it. The spins circle round the point at right angles to k, in Rashba's pattern. Their component along any one axis makes up at most 50% of their squared length, with each direction of k weighted by its splitting squared. Rashba's pattern makes up 100% of the spins' squared length, with the same weights.", "Spins at the conduction edge: the band's two branches lie 410 meV apart, with their spins along [0 0 1]. The edge is a valley away from the k-points at which time reversal makes them meet, so it has no linear coefficient. Of such points the band comes nearest to the edge at M, 29 meV higher, near which its branches part by 2αk, with α of 0.67 eV Å along [0 1 0], 0.12 along [2 1 −3], and next to nothing at right angles to both."]}, "run_times": {"this_property": ["r²SCAN single point, 2 runs (4 atoms): 6 s (108 k-points) and 7 s (405 k-points) on 4 vCPUs (Intel Xeon).", "r²SCAN single point with band energies, 2 runs (4 atoms, 108 k-points): 8 s (bands at 8 k-points) and 11 s (bands at 70 k-points) on 4 vCPUs (Intel Xeon).", "r²SCAN+SOC single point with band energies (4 atoms, 108 k-points, with a search for the band edges over many further k-points): 6 s on 16 vCPUs (Intel Xeon).", "Together these used 3.7 vCPU-minutes."]}}